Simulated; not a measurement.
{"formula": "CaFe(SO4)2", "space_group": "C2/m", "property": "orbital make-up of the electronic states", "method": {"name": "r²SCAN+U (U = 2.5 eV on Fe), with Löwdin's projections of the states", "program": "our DFT code", "known_error": "In our tests on eleven compounds of Cr to Ni, VASP's U, which acts on other orbitals than our DFT code's, gave the d states 1 to 9 points more of the valence edge, in one made the lowest empty state another band's, and moved the d states' centre up by up to 0.4 eV and the anion's p down by up to 0.6 in the five where those were compared, while another choice of orbitals often changes a share by 10 to 60% of itself."}, "notes": ["Our DFT code projects the states on free atoms' orbitals, made orthogonal by Löwdin's method, and our own script averages over energy, so counts and shares are approximate.", "A shell's centre is the mean energy of the middle 80% of its filled states, over all its element's atoms, and its marks are the means around their 10% and 90% points. Its count includes its share of the bonds, so a formally empty shell has one too.", "What a shell has below the lowest energy that is counted, as in the 2s bands of N, O and F, is left out, so its count can be short.", "Energies are from the valence-band top, and states are counted down to −12 eV. A shell may have gaps between its marks, so its centre is a mean and needn't be a level. Weight in a distant band can pull a mark far out, and the centre too.", "The U lowers the filled states of the shell that it acts on and raises the empty ones, so these figures depend on its size.", "The shares of the highest filled and the lowest empty state are means over any states that are degenerate with them. Those within 0.3 eV can differ, since a flatter band nearby can outweigh that state.", "The rest of the states lies in shells that aren't named, such as most elements' outer s, or in no orbital, as between the atoms. Most metals' empty p shells aren't projected on, so their neighbours' counts and shares take in part of that weight.", "The empty d shell of Ca is projected on for the shares, and not for the counts.", "The d shell of Ca is wide enough to take in part of the neighbours' states, so its weight in the filled states can be too high.", "The remaining notes are on the crystal's structure and ground state.", "In our tests on oxides, the gap in r²SCAN with a U missed measured ones by 0.5 eV on average, and was about as often too wide as too narrow.", "r²SCAN+U can choose the wrong magnetic order, or give one to a crystal that really has none.", "With a U, an order of the d orbitals can distort a crystal far more than it really does."], "caution": "The crystal's structure or ground state is in some doubt; see the notes after the results.", "values": {"filled_shells": {"Fe 3d": {"electrons_per_atom": 6.1, "centre_eV": -3.39, "lower_mark_eV": -6.5, "upper_mark_eV": -0.4}, "S 3p": {"electrons_per_atom": 1.2, "centre_eV": -7.78, "lower_mark_eV": -8.9, "upper_mark_eV": -4.8}, "O 2p": {"electrons_per_atom": 5.0, "centre_eV": -4.55, "lower_mark_eV": -8.8, "upper_mark_eV": -2.0}}, "shares_within_0.3_eV_of_the_valence_band_top_percent": {"Fe 3d": 89, "O 2p": 9, "the rest": 2}, "shares_within_0.3_eV_of_the_conduction_band_bottom_percent": {"Fe 3d": 94, "O 2p": 3, "S 3p": 1, "the rest": 2}, "shares_of_the_highest_filled_state_percent": {"Fe 3d": 88, "O 2p": 11, "the rest": 1}, "shares_of_the_lowest_empty_state_percent": {"Fe 3d": 93, "O 2p": 3, "S 3p": 1, "Ca 3d": 1, "the rest": 2}}, "structure": {"cell": {"a": 8.845, "b": 5.166, "c": 6.678, "beta": 91.41}, "sites": [["Ca", "2a", 0, 0, 0], ["Fe", "2c", 0, 0, 0.5], ["S", "4i", 0.3358, 0, 0.217], ["O", "4i", 0.18, 0, 0.2916], ["O", "4i", 0.3303, 0, 0.9977], ["O", "8j", 0.082, 0.2657, 0.7123]], "relaxed_in": "r²SCAN+U (U = 2.5 eV on Fe)", "starting_structure": "a calculated one from the Alexandria database"}, "ground_state": {"method": "r²SCAN+U", "program": "our DFT code", "energy_above_hull_meV_per_atom": 59, "magnetic_order": "antiferromagnetic"}, "notes_on_the_results": {"notes": ["The remaining notes are on the crystal's structure and ground state.", "The crystal's relaxation began in space group P-3m1 with 12 atoms in the primitive cell, and didn't keep that symmetry.", "The electrons with a U may settle in several states, and this is the lowest that a search found in this cell."]}, "run_times": {"this_property": ["Our DFT code, r²SCAN+U single point with density of states, 2 runs (24 atoms, 80 k-points, 768-point k-mesh for the density of states, spin-polarised): 2.7 to 5.5 min each on 16 vCPUs (AMD EPYC).", "Of these, the runs added for the analysis of the shells (methods run: r²SCAN+U) used 43 vCPU-minutes.", "Of these, the runs added for the analysis of the band edges (methods run: r²SCAN+U) used 88 vCPU-minutes.", "A calculation may also rest on runs that weren't added for it."]}}